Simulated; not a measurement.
{"formula": "CaY2CBi", "space_group": "P4/mmm", "property": "optical response and colour of a metal", "method": {"name": "r²SCAN", "program": "dft", "known_error": "In our tests on 21 metals, its reflectance near 633 nm missed the measured one by 4 percentage points in the median, but by 19 to 28 in copper, TiN and AuAl₂, and in an earlier test by 38 in VN."}, "notes": ["The spectrum is that of independent particles, without local fields or spin–orbit coupling. The free electrons' damping isn't calculated, but taken as 0.1 eV. The transitions between bands are smeared by 0.1 eV, and their lifetimes, which would smooth peaks and dips, are left out.", "A reflectance is a flat surface's at normal incidence, and the colour is that of its mirror reflection in daylight. They and ε are means over polarisations. The film is free-standing and has that mean ε, and the sunlight is AM1.5G. The sphere is far smaller than the wavelength, and a value for a range is a mean over photon energy. The dip is the lowest clear local minimum from 390 to 750 nm, and its place is only rough.", "The lowest plasmon is taken as the first energy at which ε₁ rises through zero with an ε₂ under 2, or under 5 if that zero is sharp. The strongest peak of energy loss can lie far higher. Over 8 eV ε₁ often grazes zero, so the plasmon can be many eV wide, and another zero could have counted. Its energy hasn't been tested against measurement."], "values": {"unscreened_plasma_energy_of_free_electrons_eV": 3.43, "least_unscreened_plasma_energy_over_polarisations_eV": 3.27, "polarisation_of_plasmon_and_onset": "along c", "lowest_plasmon_eV": 13.33, "interband_onset_eV": null, "reflectance_percent": {"450 nm": 35, "550 nm": 31, "633 nm": 31, "650 nm": 32}, "permittivity_at_633_nm": {"ε1": 4.7, "ε2": 7.8}, "dip_in_reflectance": {"wavelength_nm": 560, "reflectance_percent": 30}, "interband_ε2": {"0.5 eV": 19, "0.75 eV": 13, "1 eV": 16, "1.25 eV": 7.0, "1.5 eV": 8.0, "2 eV": 7.4, "3 eV": 11, "5 eV": 9.5}, "colour_CIELAB": {"L*": 63, "a*": 2, "b*": -6, "C*": 6}, "sunlight_absorbed_by_an_opaque_piece_percent": 59, "daylight_through_a_10_nm_film_percent": 47, "width_of_hyperbolic_range_eV": 0.0, "absorption_of_a_small_sphere_in_water_um2_per_um3": {"400 to 700 nm": 12, "700 to 1350 nm": 11}, "mean_interband_ε2_from_800_to_2500_nm": 12}, "structure": {"cell": {"a": 4.903, "c": 5.024}, "sites": [["Ca", "1a", 0, 0, 0], ["Y", "2e", 0, 0.5, 0.5], ["C", "1b", 0, 0, 0.5], ["Bi", "1c", 0.5, 0.5, 0]], "relaxed_in": "r²SCAN", "starting_structure": "a calculated one from the Alexandria database"}, "ground_state": {"method": "r²SCAN", "program": "dft", "energy_above_hull_meV_per_atom": 69, "magnetic_order": "none"}, "notes_on_the_results": {"notes": ["The free electrons' plasma energy is 3.43 eV (3.3 across c and 3.7 along c). The plasmon is given for light polarised along c, where the crystal conducts best. That polarisation's ε₁ first rises through zero at 1.42 eV, but with an ε₂ of 5.3 that is too damped to count as a plasmon. The lowest zero that is sharp, or has little loss, is the plasmon at 13.33 eV.", "Up to 8 eV, the mean ε₂ of the transitions between bands has local peaks of 8.9 at 1.7 eV and 15 at 3.9 eV. For light polarised along c, the ε₂ of the transitions between bands is already over 1 at 0.3 eV, the lowest energy that is looked at, so no onset is given. A clear window, in which it stays under 1 just above the plasmon, is looked for only where the plasmon lies under 5 eV.", "At 633 nm, depending on the polarisation, it reflects 34% across c and 27% along c, a contrast of 7 points.", "Between 0.5 and 5 eV, a small sphere of it in water absorbs with its most prominent peak at 1.30 eV, where its cross-section for each volume is 16 μm² per μm³ and ε is −3.5 + 5.5i for the polarisation that absorbs most. By 5 eV that cross-section has risen further, to 56. The sphere's plasmon needs ε₁ near −3.5 and a small ε₂.", "From 1.20 eV to 1.42 eV, ε₁ is negative for one polarisation and positive for another. But to count as hyperbolic it has to be larger in size than ε₂ in both, and no such range is 0.05 eV wide. Within that stretch it comes nearest at 1.33 eV, where ε is 3.5 + 8.0i across c and −2.5 + 5.3i along c."]}, "run_times": {"this_property": ["r²SCAN single point with independent-particle optics (5 atoms, 490 k-points, 245-point k-mesh for the optics, 80 bands, k·p interpolation between the k-points): 40 s on 4 vCPUs (AMD EPYC)."]}}